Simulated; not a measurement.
{"formula": "KAuCl4", "space_group": "P2_1/c", "property": "band gap under pressure", "method": {"name": "r²SCAN+rVV10, from cells of slightly less and more volume with the shape and atoms relaxed, at 0 K", "program": "dft", "known_error": "In our tests of r²SCAN on nine mostly stiff crystals without moments, the gap's dE/d ln V was on average 1.0 eV from the measured one and its dE/dP 7 meV per GPa, though a soft crystal's error per GPa can be many times that."}, "notes": ["The slopes leave out spin–orbit coupling, which can change them.", "The remaining notes are on the crystal's structure and ground state.", "In our tests on compounds of Rh, Ir, Pd, Pt or Au with oxygen or a halogen, the gap in r²SCAN+rVV10 was typically 30 to 50% narrower than HSE06's, which may itself be too wide."], "values": {"gap_slope_with_pressure_meV_per_GPa": -86.6, "gap_slope_with_log_volume_eV": 1.38, "least_direct_gap_slope_with_log_volume_eV": 1.38, "hydrostatic_bulk_modulus_GPa": 16.0}, "structure": {"cell": {"a": 8.537, "b": 6.308, "c": 12.076, "beta": 96.08}, "sites": [["K", "4e", 0.2085, 0.0504, 0.6816], ["Au", "2a", 0, 0, 0], ["Au", "2b", 0.5, 0, 0], ["Cl", "4e", 0.0995, 0.5494, 0.6831], ["Cl", "4e", 0.1334, 0.7035, 0.9512], ["Cl", "4e", 0.3275, 0.2415, 0.4287], ["Cl", "4e", 0.4921, 0.6587, 0.3281]], "relaxed_in": "r²SCAN+rVV10", "starting_structure": "a measured one from the Crystallography Open Database"}, "ground_state": {"method": "r²SCAN+rVV10", "program": "dft", "energy_above_hull_meV_per_atom": 0, "band_gap_eV": 1.56, "band_gap_with_spin_orbit_eV": 1.57, "magnetic_order": "none"}, "notes_on_the_results": {"notes": ["With 2% less and more volume (steps of 0.02 in ln V), and the shape and atoms relaxed, the pressure changes by +0.34 and −0.30 GPa, which is a bulk modulus of 16.0 GPa. Each 1% of volume changes a by 0.44%, b by 0.29% and c by 0.28%, and the angles too.", "The r²SCAN+rVV10 gap changes by −26 meV when squeezed and by +29 meV when stretched, so dE/d ln V is 1.38 eV and dE/dP is −86.6 meV per GPa.", "The gap stays direct, so the least direct gap has nearly the same slope."]}, "run_times": {"this_property": ["r²SCAN+rVV10 relaxation in a fixed cell, 9 runs (24 atoms, 60 k-points): from 15 s (1 step) to 43 s (4 steps) on 16 vCPUs, summing to 4.1 min.", "r²SCAN+rVV10 single point with band energies, 3 runs (24 atoms, 18 k-points): from 9 s (bands at 26 k-points) to 17 s (bands at 38 k-points) on 16 vCPUs, summing to 37 s.", "Together these used 75 vCPU-minutes."]}}